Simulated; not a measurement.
{"formula": "ScNbC", "space_group": "Pmmn", "property": "Bader charges", "method": {"name": "r²SCAN, with Bader's analysis of the density", "program": "our DFT code", "known_error": "In our tests on over 100 crystals, our DFT code's and VASP's mean charges of an element differed by 0.01 e in the median, and by about 0.3 e at most, in perchlorates, where our DFT code's match a calculation with all the electrons."}, "notes": ["A Bader charge is not an oxidation state: in a salt it's usually smaller, and in an alloy it also counts how the atoms share the space.", "Our own script averages the atoms' charges, and gives any maximum of the density on a bond between two like atoms of a non-metal or metalloid to those atoms.", "Electrons between the atoms, as in an electride, count as an atom's unless the density has a maximum there."], "values": {"mean_charges_e": {"Sc": 1.35, "Nb": 0.78, "C": -2.13}, "mean_basin_volumes_Å3": {"Sc": 13.5, "Nb": 19.4, "C": 14.2}}, "structure": {"origin_choice": 2, "cell": {"a": 3.262, "b": 4.386, "c": 6.579}, "sites": [["Sc", "2a", 0.25, 0.25, 0.1387], ["Nb", "2a", 0.25, 0.25, 0.5995], ["C", "2b", 0.25, 0.75, 0.6267]], "relaxed_in": "r²SCAN", "starting_structure": "a calculated one from the Alexandria database"}, "ground_state": {"method": "r²SCAN", "program": "our DFT code", "energy_above_hull_meV_per_atom": 0, "magnetic_order": "none"}, "run_times": {"this_property": ["Our DFT code, r²SCAN single point with Bader charges (6 atoms, 880 k-points): 17 s on 4 vCPUs (AMD EPYC)."]}}